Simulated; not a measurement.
{"formula": "Ti10Ni9Sb10", "space_group": "P1", "property": "band gap", "method": {"name": "HSE06, without phonons or spin–orbit coupling", "program": "dft", "known_error": "In our tests HSE06 gave no result for about one crystal in 500."}, "notes": ["The remaining notes are on the crystal's structure and ground state.", "r²SCAN can give a metal moments that are too large, or that the real one lacks, and can choose the wrong order."], "values": {"band_gap_eV": null}, "structure": {"cell": {"a": 7.226, "b": 8.316, "c": 9.296, "alpha": 102.94, "beta": 97.43, "gamma": 106.81}, "sites": [["Ti", "1a", 0, 0, 0], ["Ti", "1a", 0.0006, 0.4982, 0.9972], ["Ti", "1a", 0.1967, 0.9342, 0.4198], ["Ti", "1a", 0.2016, 0.3741, 0.4161], ["Ti", "1a", 0.3723, 0.2833, 0.7719], ["Ti", "1a", 0.3982, 0.7989, 0.8015], ["Ti", "1a", 0.6034, 0.1998, 0.2027], ["Ti", "1a", 0.6052, 0.7021, 0.2025], ["Ti", "1a", 0.8025, 0.5995, 0.6], ["Ti", "1a", 0.8365, 0.1062, 0.5951], ["Ni", "1a", 0.1523, 0.6747, 0.5532], ["Ni", "1a", 0.3492, 0.5805, 0.957], ["Ni", "1a", 0.3513, 0.071, 0.9544], ["Ni", "1a", 0.5543, 0.9717, 0.3488], ["Ni", "1a", 0.5583, 0.4775, 0.3488], ["Ni", "1a", 0.745, 0.8708, 0.751], ["Ni", "1a", 0.758, 0.3784, 0.7522], ["Ni", "1a", 0.9448, 0.7684, 0.1445], ["Ni", "1a", 0.9488, 0.276, 0.1451], ["Sb", "1a", 0.0979, 0.9478, 0.7024], ["Sb", "1a", 0.1038, 0.4489, 0.7001], ["Sb", "1a", 0.2976, 0.8513, 0.1077], ["Sb", "1a", 0.3025, 0.3494, 0.1007], ["Sb", "1a", 0.4968, 0.7499, 0.4994], ["Sb", "1a", 0.512, 0.2485, 0.5021], ["Sb", "1a", 0.692, 0.643, 0.8981], ["Sb", "1a", 0.6956, 0.1495, 0.8947], ["Sb", "1a", 0.9033, 0.0505, 0.2988], ["Sb", "1a", 0.913, 0.5532, 0.3027]], "relaxed_in": "r²SCAN", "starting_structure": "a calculated one from the Open Quantum Materials Database"}, "ground_state": {"method": "r²SCAN", "program": "dft", "energy_above_hull_meV_per_atom": 53, "band_gap_eV": 0.0, "band_gap_with_spin_orbit_eV": 0.0, "magnetic_order": "antiferromagnetic"}, "notes_on_the_results": {"notes": ["HSE06 gave no result. It could not be settled whether the bands cross in HSE06."]}, "run_times": {"this_property": ["HSE06 single point with band energies (58 atoms, 4 k-points, bands at 3 k-points, spin-polarised): 17 min on 32 vCPUs (Intel Xeon).", "HSE06 single point (58 atoms, 4 k-points, spin-polarised): 8.4 min on 32 vCPUs (Intel Xeon).", "Together these used 14 vCPU-hours."]}}